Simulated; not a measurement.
{"formula": "ZrVO4", "space_group": "P2_1/c", "property": "phonon spectrum", "method": {"name": "harmonic phonons by finite displacements in r²SCAN+U", "program": "Our DFT code for the forces and phonopy 4.13 for the interpolation, with our own scripts for the force constants and sums", "known_error": "In our tests of r²SCAN, 11 of 136 crystals with a measured structure had an imaginary mode, and in 7 crystals whose lowest mode was at 20i to 73i cm⁻¹, VASP's lay within 9 cm⁻¹ of it."}, "notes": ["The force constants are from frozen waves at 8 distinct wavevectors, on a superlattice that is at least 9 Å across.", "The LO–TO splitting is from Born charges and ε∞ found by perturbation theory in our DFT code with PBEsol+U, on the crystal as relaxed in PBEsol+U, with a U of 2.4 eV on V, so the longitudinal modes and the highest frequency are less sure than the rest.", "The zone's boundary is listed only where a wave doubles the cell.", "The dispersion's lines are in the reciprocal axes of the conventional cell, and run from Γ up to the wave that doubles the primitive cell. A point with * is interpolated, which is least sure for the lowest branches, and can make a real mode imaginary. At ζ = 0 the longitudinal modes have their shift for that direction. On a superlattice under 10 Å across, a low mode with * can be off by half or more, as one was in our test of HfVGe.", "A negative frequency is an imaginary one.", "Wavevectors q are in the reciprocal axes of the conventional cell.", "The remaining notes are on the crystal's structure and ground state.", "r²SCAN+U can choose the wrong magnetic order, or give one to a crystal that really has none.", "A U can give moments to a compound with one d electron that really has none, as it does the metal SrVO₃, and VO₂, whose ions really pair."], "caution": "Some of these results are doubtful; see the notes after them.", "values": {"has_imaginary_modes": true, "most_imaginary_frequency_cm-1": -212, "most_imaginary_at": "Γ", "highest_frequency_cm-1": 798, "optical_frequencies_at_gamma_cm-1": [-212, -192, 65, 79, 135, 142, 158, 177, 197, 229, 269, 279, 285, 318, 355, 374, 393, 404, 409, 415, 434, 435, 449, 461, 475, 488, 496, 550, 551, 582, 653, 684, 794], "frequencies_at_zone_boundary_cm-1": {"q = (1/2, 0, 0)": [-184, -107, 90, 94, 142, 146, 163, 181, 199, 210, 217, 258, 267, 283, 289, 298, 340, 343, 351, 369, 385, 404, 406, 417, 427, 466, 485, 489, 491, 509, 520, 598, 707, 716, 729, 763], "q = (1/2, 1/2, 1/2)": [-167, -167, 60, 60, 87, 87, 146, 146, 197, 197, 252, 252, 259, 259, 312, 312, 312, 312, 340, 340, 404, 404, 433, 433, 440, 440, 496, 496, 502, 502, 554, 554, 659, 659, 763, 763], "q = (0, 1/2, 1/2)": [-129, -129, 73, 73, 159, 159, 200, 200, 204, 204, 248, 248, 288, 288, 310, 310, 320, 320, 333, 333, 384, 384, 405, 405, 443, 443, 488, 488, 513, 513, 513, 513, 705, 705, 749, 749], "q = (0, 0, 1/2)": [-98, -98, 129, 129, 170, 170, 189, 189, 202, 202, 228, 228, 250, 250, 278, 278, 333, 333, 370, 370, 378, 378, 408, 408, 462, 462, 479, 479, 510, 510, 569, 569, 683, 683, 751, 751], "q = (1/2, 1/2, 0)": [-83, -83, 139, 139, 171, 171, 198, 198, 219, 219, 224, 224, 259, 259, 298, 298, 310, 310, 352, 352, 390, 390, 406, 406, 433, 433, 474, 474, 498, 498, 555, 555, 706, 706, 744, 744], "q = (1/2, 0, 1/2)": [62, 62, 124, 124, 168, 168, 216, 216, 228, 228, 256, 256, 274, 274, 286, 286, 331, 331, 359, 359, 385, 385, 418, 418, 452, 452, 457, 457, 513, 513, 561, 561, 679, 679, 784, 784], "q = (0, 1/2, 0)": [64, 64, 106, 106, 160, 160, 180, 180, 224, 224, 243, 243, 259, 259, 268, 268, 327, 327, 356, 356, 390, 390, 414, 414, 448, 448, 467, 467, 487, 487, 547, 547, 692, 692, 782, 782]}, "dispersion_cm-1": {"(ζ, 0, 0)": {"ζ = 0": [-203, -192, 0, 0, 0, 65, 118, 135, 142, 166, 177, 228, 229, 279, 285, 318, 351, 374, 381, 404, 409, 415, 416, 435, 449, 455, 461, 488, 496, 539, 550, 582, 653, 684, 723, 794], "ζ = 1/4*": [-194, -148, 67, 82, 97, 126, 141, 150, 159, 185, 210, 226, 244, 267, 292, 324, 336, 357, 365, 401, 401, 411, 420, 421, 434, 457, 480, 480, 491, 527, 530, 592, 682, 696, 726, 784], "ζ = 1/2": [-184, -107, 90, 94, 142, 146, 163, 181, 199, 210, 217, 258, 267, 283, 289, 298, 340, 343, 351, 369, 385, 404, 406, 417, 427, 466, 485, 489, 491, 509, 520, 598, 707, 716, 729, 763]}, "(0, ζ, 0)": {"ζ = 0": [-212, 0, 0, 0, 63, 79, 123, 135, 150, 158, 197, 205, 269, 279, 285, 304, 355, 359, 393, 403, 404, 409, 417, 434, 435, 455, 461, 475, 496, 535, 551, 582, 653, 684, 748, 794], "ζ = 1/4*": [-127, 57, 64, 96, 122, 122, 139, 160, 184, 185, 199, 202, 261, 268, 278, 317, 337, 353, 374, 383, 393, 405, 415, 424, 443, 445, 465, 473, 495, 508, 538, 570, 672, 693, 760, 793], "ζ = 1/2": [64, 64, 106, 106, 160, 160, 180, 180, 224, 224, 243, 243, 259, 259, 268, 268, 327, 327, 356, 356, 390, 390, 414, 414, 448, 448, 467, 467, 487, 487, 547, 547, 692, 692, 782, 782]}, "(0, 0, ζ)": {"ζ = 0": [-192, -99, 0, 0, 0, 65, 109, 135, 142, 177, 193, 229, 240, 279, 285, 313, 318, 374, 388, 404, 409, 415, 430, 435, 449, 460, 461, 488, 496, 543, 550, 582, 653, 679, 684, 794], "ζ = 1/4*": [-154, -83, 76, 83, 121, 135, 151, 157, 171, 183, 192, 224, 265, 268, 276, 312, 315, 358, 371, 387, 395, 410, 420, 424, 445, 460, 475, 479, 502, 531, 553, 582, 668, 683, 704, 785], "ζ = 1/2": [-98, -98, 129, 129, 170, 170, 189, 189, 202, 202, 228, 228, 250, 250, 278, 278, 333, 333, 370, 370, 378, 378, 408, 408, 462, 462, 479, 479, 510, 510, 569, 569, 683, 683, 751, 751]}}, "density_of_states": {"bin_width_cm-1": 40, "percent_of_modes": [0, 2, 4, 6, 8, 7, 8, 6, 7, 8, 8, 8, 7, 4, 2, 0, 2, 4, 2, 3], "percent_imaginary": 4.4}, "mean_frequency_cm-1": null, "zero_point_energy_meV_per_atom": null, "vibrational_entropy_J_per_K_mol_atoms": null, "isochoric_heat_capacity_J_per_K_mol_atoms": null}, "structure": {"cell": {"a": 5.568, "b": 4.684, "c": 5.591, "beta": 111.69}, "sites": [["Zr", "2a", 0, 0, 0], ["V", "2d", 0.5, 0, 0.5], ["O", "4e", 0.1617, 0.1743, 0.3641], ["O", "4e", 0.3677, 0.7141, 0.66]], "relaxed_in": "r²SCAN+U (U = 1 eV on V)", "starting_structure": "a calculated one from the Alexandria database"}, "ground_state": {"method": "r²SCAN+U", "program": "our DFT code", "energy_above_hull_meV_per_atom": 92, "magnetic_order": "antiferromagnetic"}, "notes_on_the_results": {"notes": ["There are imaginary modes at 6 of the 8 wavevectors that were calculated. The lowest calculated mode is 212i cm⁻¹ at Γ. It has 47% of its kinetic energy on V and 46% on O, and moves the atoms mostly along c. So the crystal would distort at 0 K, unless zero-point motion prevents it. Heat can make such a structure stable, which harmonic phonons can't show.", "The optical frequencies at Γ are without the shift of the longitudinal modes, which takes none above the highest.", "The sums over the modes don't count as values, since they need every mode to be real. With every imaginary mode, which is 4.4% of all, taken as a real one of the same size, the sums over the zone give a mean frequency of 357 cm⁻¹, a zero-point energy of 66.4 meV per atom, and at 298 K an entropy of 19.0 and a heat capacity of 19.1 J/(K·mol of atoms). The lowest gap in the spectrum runs from 598 to 653 cm⁻¹.", "The forces are those of its calculated antiferromagnetic order at 0 K.", "The remaining notes are on the crystal's structure and ground state.", "Another structure of this formula, one from Alexandria in space group P2/c, lies 86 meV per atom below the crystal."]}, "run_times": {"this_property": ["Our DFT code, r²SCAN+U single point, 92 runs (spin-polarised): from 39 s (24 atoms, 240 k-points) to 8.2 min (48 atoms, 120 k-points) on 16 vCPUs, summing to 5.6 h.", "Our DFT code, PBEsol+U single point, 4 runs (24 atoms, spin-polarised): from 13 s (24 k-points, light settings) to 22 s (32 k-points) on 4 vCPUs, summing to 69 s.", "Our DFT code, PBEsol+U single point, 2 runs (24 atoms, spin-polarised): 16 s (144 k-points) and 24 s (192 k-points) on 16 vCPUs.", "Our DFT code, PBEsol+U search for the lowest filling of the orbitals, 2 runs (24 atoms, spin-polarised, light settings): 9 s (12 k-points) and 62 s (8 k-points) on 4 vCPUs (Intel Xeon).", "Our DFT code, PBEsol+U relaxation (24 atoms, 64 k-points, spin-polarised, 6 steps): 39 s on 16 vCPUs (Intel Xeon).", "Our DFT code, PBEsol+U single point with band energies, 2 runs (24 atoms, 144 k-points, spin-polarised): 20 s (bands at 40 k-points) and 39 s (bands at 154 k-points) on 16 vCPUs (AMD EPYC).", "Our DFT code, PBEsol+U DFPT permittivity and Born charges with their ground state (24 atoms, 105 k-points, further k-points of its own for the field's response, spin-polarised): 2.7 min on 16 vCPUs (AMD EPYC).", "phonopy, phonon spectrum and thermal properties from given force constants (12 atoms): 4 s on 4 vCPUs (AMD EPYC).", "phonopy, phonon density of states from given force constants (12 atoms): 2 s on 4 vCPUs (AMD EPYC).", "phonopy, phonon dispersion from given force constants (12 atoms): 2 s on 4 vCPUs (AMD EPYC).", "Together these used 91 vCPU-hours."]}}